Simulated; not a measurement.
{"formula": "RhSn4", "space_group": "Ccce", "property": "relaxed structure and formation energy", "method": {"name": "r²SCAN", "program": "dft", "known_error": "On alloys and other crystals with few anions or none in our tests, it missed measured formation enthalpies by 0.05 eV per atom and volumes by 1.5% on average. Its competing phases and elements may have used any of our builds. Put on one zero, their energies agreed within 0.13 meV per atom in nine of ten, but about one magnetic run in fifty ended in another state."}, "notes": ["A learned potential took the relaxation's first steps, and DFT finished it. No distortion of lower symmetry was looked for, except any that an order of spins or orbitals brings, so the crystal may be unstable against one.", "The values with spin–orbit coupling rest on a further run, with no atom moved. All the others leave it out.", "The hull is built from a list of measured and predicted phases of these elements, in the same method. Most of those were relaxed by a learned potential and then loosely by DFT, which in a few left the potential's cell as it was.", "In our tests the cohesive energies of 22 transition metals missed by 0.4 eV per atom on average, and a compound carries its elements' errors in proportion.", "The states at the Fermi level are averaged over about 0.1 eV.", "The formation energy is relative to fcc Rh and grey Sn.", "r²SCAN puts grey tin, the reference for Sn, about 0.1 eV per atom too far below white tin, the metal (against the real difference in Mehl et al., arXiv:2010.07168). So a metal's formation energy can be about 0.1 eV too high for each Sn atom, as our fit to measured intermetallics also finds, with a wide scatter. That changes its energy above the hull only where elemental Sn is a competing phase."], "values": {"formation_energy_eV_per_atom": -0.204, "energy_above_hull_meV_per_atom": 41, "cohesive_energy_eV_per_atom": 3.9, "band_gap_eV": 0.0, "states_at_fermi_level_per_eV_per_atom": 0.4, "unenhanced_sommerfeld_coefficient_mJ_per_K2_per_mol_of_atoms": 0.93, "density_g_per_cm3": 8.26, "volume_Å3_per_atom": 23.24, "magnetic_order": "none", "formation_energy_with_spin_orbit_eV_per_atom": -0.199, "band_gap_with_spin_orbit_eV": 0.0, "states_at_fermi_level_with_spin_orbit_per_eV_per_atom": 0.39, "dimensions_of_bonding": 3, "is_polar": false, "nearest_neighbours_Å": {"Rh–Sn": 2.75}, "neighbours": {"Rh": "8 Sn (4 at 2.75 and 4 at 2.76 Å)", "Sn": "2 Rh at 2.75 and 2.76 Å and 7 Sn at 2.99 to 3.27 Å"}, "lowest_mixture_of_other_formulas": [{"formula": "RhSn2", "space_group": "Fm-3m", "share_of_atoms": 0.6, "formation_energy_eV_per_atom": -0.407, "structure_is_by_analogy": true}, {"formula": "Sn", "share_of_atoms": 0.4}], "energy_above_that_mixture_meV_per_atom": 41}, "structure": {"origin_choice": 2, "cell": {"a": 6.309, "b": 11.713, "c": 6.29}, "sites": [["Rh", "4a", 0, 0.25, 0.25], ["Sn", "16i", 0.1821, 0.1223, 0.5695]], "relaxed_in": "r²SCAN", "before_relaxation": {"source": "a calculated one from the Open Quantum Materials Database", "space_group": "Ccce", "origin_choice": 2, "cell": {"a": 6.402, "b": 11.575, "c": 6.388}, "sites": [["Rh", "4a", 0, 0.25, 0.25], ["Sn", "16i", 0.1744, 0.1239, 0.5753]]}}, "notes_on_the_results": {"notes": ["Another structure of this formula, one from the Materials Project in space group P3_121, lies 16 meV per atom below the crystal. That structure has a formation energy of −0.220 eV per atom and 23.4 Å³ per atom, and is listed with 15 atoms in its primitive cell. On its own mesh of k-points, that structure's gap is zero in r²SCAN.", "Another structure of this formula, one from the Materials Project in space group I4_1/acd, lies 1 meV per atom below the crystal, which counts as a tie, and has nearly the same volume.", "The relaxed crystal is itself among the listed phases, one built by analogy.", "No lower state came from starting with parallel or opposed spins."]}, "run_times": {"relaxation_and_ground_state": ["The learned potential PET-MAD, first guess at the structure, which DFT may not use (10 atoms): 16 s on 4 vCPUs (AMD EPYC).", "r²SCAN single point, 7 runs (10 atoms): from 11 s (128 k-points, light settings) to 32 s (128 k-points, spin-polarised, light settings) on 4 vCPUs (Intel Xeon), summing to 2.5 min.", "r²SCAN single point, 4 runs (20 atoms, spin-polarised, light settings): from 15 s to 28 s (both of those: 64 k-points) on 16 vCPUs (Intel Xeon), summing to 85 s.", "r²SCAN relaxation (10 atoms, 180 k-points, 5 steps): 14 s on 16 vCPUs (Intel Xeon).", "r²SCAN single point with band energies (10 atoms, 200 k-points, bands at 172 k-points): 17 s on 16 vCPUs (Intel Xeon).", "r²SCAN single point with density of states (10 atoms, 90 k-points, 720-point k-mesh for the density of states): 18 s on 16 vCPUs (Intel Xeon).", "r²SCAN+SOC single point with density of states (10 atoms, 90 k-points, 720-point k-mesh for the density of states): 50 s on 16 vCPUs (Intel Xeon).", "Together these used 60 vCPU-minutes."]}}